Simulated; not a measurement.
{"material": "BaSi on ZnO(10-10)", "family": "contacts to zinc oxide and gallium oxide", "design": {"semiconductor": "ZnO", "face": "(10-10)", "contact": "BaSi"}, "name": "BaSi on ZnO(10-10)", "semiconductor": "ZnO", "semiconductor_face": "(10-10)", "contact": "BaSi", "contact_structure": "relaxed from COD 2311051", "contact_space_group": "Cmcm", "spin": "none, so any magnetic order is left out", "terminating_element": null, "segregated_element": null, "method": "Periodic cells of alternating semiconductor and contact, each with two interfaces and its own orientation of the contact, which takes the strain. The learned potential PET-MAD chose each cell's endings and arrangement. Our DFT code then relaxed all but the semiconductor's middle in r²SCAN (PAW, 480 eV). A barrier joins r²SCAN's Fermi level to the bulk's HSE06 band edges through the electrostatic potential in that middle, with spin–orbit coupling in the valence edge. It and the interface energy are means of the cell's two interfaces. The interface energy is against the bulk semiconductor and the strained contact, whose strain energy is the learned potential's, at the chemical potentials given, which are in the middle of any range that is left free, and against the pure element for any added atoms. That with no reservoir has each cell at the potentials that favour it least, of those that the two crystals allow. A relaxation has settled once its forces are under 0.12 eV/Å and the next step promises under 0.03 eV, or once they are under 0.35 eV/Å and two steps have gained under 0.03 eV.", "check_against_measurements": {"summary": "This method failed its comparison with measurements on such contacts. Against published electron barriers of 28 contacts on ZnO and β-Ga₂O₃, it was 0.57 eV off (root mean square), and 0.28 eV too low on average. The difference between two contacts was 0.75 eV off, which is worse than the 0.25 eV of predicting none, as it makes barriers vary with the metal far more than measured ones do. Compounds and interface energies are unchecked. That comparison came before the search was made to favour stoichiometric faces, and a rerun of most of its cases was still worse than predicting none. The calculated gaps of ZnO and β-Ga₂O₃ are only 2.50 and 4.19 eV, against a measured 3.35 (as quoted in Allen's thesis, University of Canterbury, 2008) and 4.88 (as quoted by Mock et al., Physical Review B 96, 245205, 2017), so hole barriers are probably too low. So these values are this method's, and aren't known to be a real contact's.", "properties": {}}, "notes": ["every interface is clean and at 0 K; the search lets the outer 3 to 4 Å of each crystal mix, which for a reactive metal can take up most or all of the contact, as that may be only 11 Å thick", "the search is short and can miss the lowest arrangement, and the barriers have no image lowering or band bending", "the k-mesh is shifted to leave out the zone's centre, so states at a band's very edge aren't sampled; a negative barrier means that the Fermi level lies in the band, and its size is rough", "VASP supplied the band edges' small steps from the k-mesh to the true extrema, and the spin–orbit shift", "in choosing the cells, any more or less O than a stoichiometric face has was priced at whichever end of the semiconductor's range of chemical potentials favours it least"], "caution": "Some of these results are doubtful; see the notes after them.", "electron_barrier_eV": -0.05, "hole_barrier_eV": 2.55, "hse06_band_gap_eV": 2.5, "interface_energy_J_per_m2": -1.8, "interface_energy_with_no_reservoir_J_per_m2": -0.26, "values_are": "means over the cells", "cells_without_a_result": 0, "barrier_standard_error_eV": 0.27, "barrier_standard_error_is": "from the 0.27 eV by which such a contact's cells usually scatter", "chemical_potentials_against_the_elements_eV": {"Zn": -1.64, "O": -1.64, "Ba": -0.53, "Si": -0.53}, "cells": [{"contact_face": "(010)", "contact_strains_percent": [4.2, 3.2], "area_angstrom2": 67.7, "formula": "Ba18O65Si12Zn59", "electron_barrier_eV": -0.05, "hole_barrier_eV": 2.55, "interface_energy_J_per_m2": -1.8, "rough_electron_barriers_at_the_semiconductors_upper_and_lower_faces_from_the_field_in_its_middle_eV": [0.17, -0.28], "k_mesh": [6, 2, 1], "largest_force_eV_per_angstrom": 0.104, "relaxation_settled": true, "thickest_mixed_layer_angstrom": 1.2, "contact_atoms": 30, "contact_atoms_over_3.6_angstrom_from_the_semiconductors": 17, "structure_from_the_learned_potential": {"lattice_angstrom": [[0.0, 5.226, 0.0], [-12.955, 0.0, 0.0], [-0.325, 2.619, 37.236]], "species": ["Ba", "Ba", "Ba", "O", "O", "Ba", "Ba", "Ba", "Zn", "O", "Zn", "Zn", "O", "O", "O", "O", "O", "Zn", "Zn", "Zn", "O", "O", "O", "Zn", "Zn", "Zn", "Zn", "Zn", "O", "O", "O", "Zn", "O", "Zn", "O", "O", "Zn", "Zn", "O", "O", "O", "O", "Zn", "Zn", "Zn", "Zn", "Zn", "O", "Zn", "O", "Zn", "O", "Zn", "O", "Zn", "O", "Zn", "O", "Zn", "O", "Zn", "O", "Zn", "O", "Zn", "O", "Zn", "O", "Zn", "O", "Zn", "O", "Zn", "O", "Zn", "O", "Zn", "O", "Zn", "O", "Zn", "O", "Zn", "O", "Zn", "O", "Zn", "O", "Zn", "O", "Zn", "O", "Zn", "O", "Zn", "O", "Zn", "O", "Zn", "O", "Zn", "O", "Zn", "O", "Zn", "O", "Zn", "O", "Zn", "O", "Zn", "Zn", "Zn", "Zn", "O", "O", "O", "O", "Zn", "O", "O", "O", "O", "Zn", "Zn", "Zn", "Ba", "Ba", "Ba", "O", "O", "O", "O", "Ba", "Ba", "Ba", "Si", "Si", "Si", "Si", "Si", "Si", "Ba", "Ba", "Ba", "Ba", "Ba", "Ba", "Si", "Si", "Si", "Si", "Si", "Si"], "cartesian_positions_angstrom": [[-6.898, 2.6, -16.032], [-11.22, 2.592, -16.071], [-2.474, 2.534, -15.987], [-1.246, 2.632, -13.781], [-10.401, 2.882, -13.752], [-0.453, 5.078, -13.544], [-9.293, 5.161, -13.434], [-4.953, 5.042, -12.493], [-7.233, 2.525, -12.281], [-11.43, 0.514, -12.145], [-11.111, 2.405, -12.112], [-1.859, 2.286, -12.055], [-2.436, 0.455, -12.005], [-7.306, 0.582, -11.985], [-8.051, 3.183, -10.423], [-1.657, 3.127, -10.359], [-11.343, 3.132, -10.373], [-11.358, 5.135, -10.306], [-7.989, 5.166, -10.284], [-1.742, 5.121, -10.255], [-4.852, 3.315, -10.282], [-9.684, 0.545, -9.452], [-0.068, 0.518, -9.419], [-9.644, 2.54, -9.437], [-0.004, 2.504, -9.391], [-4.871, 4.991, -9.364], [-6.49, 2.588, -9.367], [-3.282, 2.558, -9.331], [-6.518, 0.638, -9.147], [-3.205, 0.613, -9.14], [-9.717, 3.202, -7.584], [-9.734, 5.19, -7.534], [-12.951, 3.191, -7.56], [-12.941, 5.175, -7.502], [-6.478, 3.229, -7.487], [-3.237, 3.217, -7.471], [-6.564, 5.19, -7.253], [-3.168, 5.177, -7.24], [-11.335, 0.603, -6.592], [-4.864, 0.603, -6.502], [-8.193, 0.631, -6.504], [-1.536, 0.62, -6.497], [-11.322, 2.589, -6.575], [-8.135, 2.607, -6.552], [-1.583, 2.594, -6.539], [-4.868, 2.584, -6.522], [-4.859, -0.015, -4.604], [-4.858, 3.239, -4.684], [-1.606, -0.011, -4.612], [-1.62, 3.24, -4.696], [-11.334, 0.006, -4.682], [-11.335, 3.24, -4.723], [-8.111, -0.008, -4.621], [-8.095, 3.242, -4.7], [-6.478, 2.62, -3.74], [-6.478, 0.64, -3.74], [-3.239, 2.62, -3.74], [-3.239, 0.64, -3.74], [0.0, 2.62, -3.74], [0.0, 0.64, -3.74], [-9.716, 2.62, -3.74], [-9.716, 0.64, -3.74], [-3.239, 0.008, -1.87], [-3.239, 3.253, -1.87], [0.0, 0.008, -1.87], [0.0, 3.253, -1.87], [-9.716, 0.008, -1.87], [-9.716, 3.253, -1.87], [-6.478, 0.008, -1.87], [-6.478, 3.253, -1.87], [-4.858, 2.62, -0.935], [-4.858, 0.64, -0.935], [-1.619, 2.62, -0.935], [-1.619, 0.64, -0.935], [-11.336, 2.62, -0.935], [-11.336, 0.64, -0.935], [-8.097, 2.62, -0.935], [-8.097, 0.64, -0.935], [-1.619, 0.008, 0.935], [-1.619, 3.253, 0.935], [-11.336, 0.008, 0.935], [-11.336, 3.253, 0.935], [-8.097, 0.008, 0.935], [-8.097, 3.253, 0.935], [-4.858, 0.008, 0.935], [-4.858, 3.253, 0.935], [-3.239, 2.62, 1.87], [-3.239, 0.64, 1.87], [0.0, 2.62, 1.87], [0.0, 0.64, 1.87], [-9.716, 2.62, 1.87], [-9.716, 0.64, 1.87], [-6.478, 2.62, 1.87], [-6.478, 0.64, 1.87], [0.0, 0.008, 3.74], [0.0, 3.253, 3.74], [-9.716, 0.008, 3.74], [-9.716, 3.253, 3.74], [-6.478, 0.008, 3.74], [-6.478, 3.253, 3.74], [-3.239, 0.008, 3.74], [-3.239, 3.253, 3.74], [-1.654, 2.62, 4.649], [-1.599, 0.651, 4.631], [-11.315, 2.631, 4.632], [-11.331, 0.658, 4.641], [-8.085, 2.657, 4.74], [-8.107, 0.677, 4.616], [-4.862, 2.617, 4.74], [-4.865, 0.637, 4.647], [-8.118, 5.196, 6.395], [-11.225, 5.216, 6.447], [-1.573, 5.205, 6.468], [-4.882, 5.171, 6.5], [-11.297, 3.238, 6.565], [-1.682, 3.233, 6.599], [-4.893, 3.184, 6.67], [-8.128, 3.216, 6.681], [-0.018, 2.454, 7.024], [-3.221, 0.616, 7.221], [-12.887, 0.602, 7.392], [-6.504, 0.552, 7.386], [-9.658, 0.564, 7.503], [-3.296, 2.516, 7.653], [-6.473, 2.516, 7.681], [-9.733, 2.567, 7.692], [-7.719, 5.108, 9.384], [-11.464, 5.273, 9.547], [-2.81, 5.155, 9.587], [-10.183, 2.936, 9.562], [-6.801, 2.698, 9.626], [-3.189, 2.586, 9.647], [-0.634, 4.844, 10.546], [-5.072, 2.573, 11.438], [-0.86, 2.614, 11.532], [-9.239, 2.636, 11.801], [-11.437, 5.219, 13.089], [-2.961, 5.183, 13.12], [-7.172, 5.206, 13.069], [-9.304, 5.21, 14.393], [-0.72, 5.182, 14.324], [-5.064, 5.195, 14.389], [-11.533, 2.598, 15.178], [-2.887, 2.572, 15.196], [-7.165, 2.59, 15.239], [-9.334, 5.21, 17.904], [-0.716, 5.194, 17.874], [-5.022, 5.193, 17.961], [-11.505, 2.584, 18.754], [-2.909, 2.565, 18.83], [-7.173, 2.584, 18.873], [-9.348, 2.604, 20.147], [-0.711, 2.579, 20.094], [-5.036, 2.576, 20.265]]}, "structure_relaxed_in_r2scan": {"lattice_angstrom": [[0.0, 5.226, 0.0], [-12.955, 0.0, 0.0], [-0.326, 2.615, 37.317]], "species": ["Ba", "Ba", "Ba", "O", "O", "Ba", "Ba", "Ba", "Zn", "O", "Zn", "Zn", "O", "O", "O", "O", "O", "Zn", "Zn", "Zn", "O", "O", "O", "Zn", "Zn", "Zn", "Zn", "Zn", "O", "O", "O", "Zn", "O", "Zn", "O", "O", "Zn", "Zn", "O", "O", "O", "O", "Zn", "Zn", "Zn", "Zn", "Zn", "O", "Zn", "O", "Zn", "O", "Zn", "O", "Zn", "O", "Zn", "O", "Zn", "O", "Zn", "O", "Zn", "O", "Zn", "O", "Zn", "O", "Zn", "O", "Zn", "O", "Zn", "O", "Zn", "O", "Zn", "O", "Zn", "O", "Zn", "O", "Zn", "O", "Zn", "O", "Zn", "O", "Zn", "O", "Zn", "O", "Zn", "O", "Zn", "O", "Zn", "O", "Zn", "O", "Zn", "O", "Zn", "O", "Zn", "O", "Zn", "O", "Zn", "O", "Zn", "Zn", "Zn", "Zn", "O", "O", "O", "O", "Zn", "O", "O", "O", "O", "Zn", "Zn", "Zn", "Ba", "Ba", "Ba", "O", "O", "O", "O", "Ba", "Ba", "Ba", "Si", "Si", "Si", "Si", "Si", "Si", "Ba", "Ba", "Ba", "Ba", "Ba", "Ba", "Si", "Si", "Si", "Si", "Si", "Si"], "cartesian_positions_angstrom": [[-6.916, 2.612, -16.009], [-11.233, 2.604, -16.088], [-2.501, 2.571, -15.993], [-1.281, 2.664, -13.783], [-10.408, 2.868, -13.778], [-0.459, 5.113, -13.579], [-9.284, 5.164, -13.494], [-4.966, 5.046, -12.552], [-7.22, 2.524, -12.326], [-11.419, 0.508, -12.163], [-11.109, 2.406, -12.131], [-1.888, 2.318, -12.061], [-2.443, 0.474, -12.015], [-7.317, 0.601, -11.996], [-8.043, 3.18, -10.456], [-1.653, 3.14, -10.354], [-11.331, 3.13, -10.381], [-11.352, 5.134, -10.326], [-7.99, 5.168, -10.307], [-1.746, 5.136, -10.275], [-4.843, 3.316, -10.294], [-9.681, 0.548, -9.452], [-0.064, 0.525, -9.43], [-9.628, 2.544, -9.451], [0.003, 2.51, -9.399], [-4.864, 4.988, -9.387], [-6.49, 2.59, -9.392], [-3.274, 2.569, -9.33], [-6.509, 0.638, -9.155], [-3.206, 0.621, -9.139], [-9.712, 3.204, -7.587], [-9.732, 5.191, -7.549], [-12.947, 3.196, -7.561], [-12.94, 5.181, -7.521], [-6.479, 3.237, -7.498], [-3.236, 3.232, -7.465], [-6.565, 5.202, -7.27], [-3.161, 5.196, -7.247], [-11.332, 0.605, -6.595], [-4.865, 0.613, -6.503], [-8.193, 0.634, -6.503], [-1.528, 0.628, -6.493], [-11.319, 2.591, -6.583], [-8.129, 2.611, -6.559], [-1.581, 2.602, -6.544], [-4.871, 2.594, -6.532], [-4.859, -0.012, -4.617], [-4.859, 3.241, -4.68], [-1.605, -0.009, -4.621], [-1.62, 3.243, -4.688], [-11.335, 0.006, -4.694], [-11.334, 3.24, -4.718], [-8.112, -0.006, -4.631], [-8.096, 3.243, -4.696], [-6.478, 2.62, -3.74], [-6.478, 0.64, -3.74], [-3.239, 2.62, -3.74], [-3.239, 0.64, -3.74], [0.0, 2.62, -3.74], [0.0, 0.64, -3.74], [-9.716, 2.62, -3.74], [-9.716, 0.64, -3.74], [-3.239, 0.008, -1.87], [-3.239, 3.253, -1.87], [0.0, 0.008, -1.87], [0.0, 3.253, -1.87], [-9.716, 0.008, -1.87], [-9.716, 3.253, -1.87], [-6.478, 0.008, -1.87], [-6.478, 3.253, -1.87], [-4.858, 2.62, -0.935], [-4.858, 0.64, -0.935], [-1.619, 2.62, -0.935], [-1.619, 0.64, -0.935], [-11.336, 2.62, -0.935], [-11.336, 0.64, -0.935], [-8.097, 2.62, -0.935], [-8.097, 0.64, -0.935], [-1.619, 0.008, 0.935], [-1.619, 3.253, 0.935], [-11.336, 0.008, 0.935], [-11.336, 3.253, 0.935], [-8.097, 0.008, 0.935], [-8.097, 3.253, 0.935], [-4.858, 0.008, 0.935], [-4.858, 3.253, 0.935], [-3.239, 2.62, 1.87], [-3.239, 0.64, 1.87], [0.0, 2.62, 1.87], [0.0, 0.64, 1.87], [-9.716, 2.62, 1.87], [-9.716, 0.64, 1.87], [-6.478, 2.62, 1.87], [-6.478, 0.64, 1.87], [0.0, 0.008, 3.74], [0.0, 3.253, 3.74], [-9.716, 0.008, 3.74], [-9.716, 3.253, 3.74], [-6.478, 0.008, 3.74], [-6.478, 3.253, 3.74], [-3.239, 0.008, 3.74], [-3.239, 3.253, 3.74], [-1.657, 2.62, 4.66], [-1.599, 0.652, 4.623], [-11.312, 2.632, 4.642], [-11.33, 0.66, 4.631], [-8.086, 2.653, 4.744], [-8.107, 0.676, 4.607], [-4.864, 2.609, 4.744], [-4.865, 0.633, 4.638], [-8.115, 5.207, 6.399], [-11.225, 5.227, 6.449], [-1.575, 5.211, 6.474], [-4.882, 5.173, 6.508], [-11.296, 3.247, 6.556], [-1.678, 3.234, 6.591], [-4.891, 3.185, 6.652], [-8.124, 3.225, 6.656], [-0.01, 2.469, 7.037], [-3.222, 0.617, 7.223], [-12.886, 0.615, 7.382], [-6.506, 0.556, 7.381], [-9.66, 0.583, 7.486], [-3.304, 2.512, 7.663], [-6.474, 2.516, 7.672], [-9.715, 2.576, 7.694], [-7.739, 5.096, 9.403], [-11.458, 5.275, 9.559], [-2.821, 5.159, 9.611], [-10.121, 2.991, 9.547], [-6.787, 2.733, 9.601], [-3.2, 2.601, 9.636], [-0.632, 4.782, 10.484], [-5.097, 2.582, 11.44], [-0.894, 2.619, 11.564], [-9.245, 2.641, 11.822], [-11.428, 5.24, 13.042], [-2.982, 5.205, 13.099], [-7.166, 5.223, 13.041], [-9.288, 5.219, 14.434], [-0.736, 5.192, 14.369], [-5.064, 5.207, 14.458], [-11.53, 2.613, 15.23], [-2.898, 2.59, 15.288], [-7.16, 2.603, 15.325], [-9.34, 5.212, 17.961], [-0.726, 5.202, 17.941], [-5.042, 5.203, 18.04], [-11.512, 2.591, 18.797], [-2.91, 2.585, 18.903], [-7.178, 2.597, 18.942], [-9.37, 2.604, 20.238], [-0.707, 2.588, 20.185], [-5.04, 2.586, 20.386]]}}], "notes_on_the_results": {"notes": ["in cell 1 the two interfaces together hold much more O than the semiconductor's formula gives, as the search could add and remove atoms; a real contact with less O to draw on could have another barrier", "at electron barriers under 0.37 eV the Fermi level is inside r²SCAN's own conduction band, whose electrons may hold the barrier up", "a negative interface energy may mean that the two crystals gain by reacting, or may come from where a free chemical potential was put in its range. The barrier is that of the arrangements found, and another search could give a different one", "the search could add or remove atoms at the chemical potentials given, as if from a reservoir, and the interface energy includes what that gained; had the two crystals been their only source, with pure elements left over, the same cells would give −0.26 J/m², or less if those elements reacted in turn"]}, "run_times": ["structure search with the learned potential PET-MAD (154 atoms): 561 s on 16 vCPUs (AMD EPYC).", "r²SCAN relaxation in our DFT code (154 atoms): 222 s on 16 vCPUs (AMD EPYC).", "r²SCAN single point in our DFT code (154 atoms): 876 s on 16 vCPUs (Intel Xeon)."]}